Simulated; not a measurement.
{"formula": "KHS4", "space_group": "P-1", "property": "Bader charges", "method": {"name": "r²SCAN+rVV10, with Bader's analysis of the density", "program": "our DFT code", "known_error": "In our tests on over 100 crystals, our DFT code's and VASP's mean charges of an element differed by 0.01 e in the median, and by about 0.3 e at most, in perchlorates, where our DFT code's match a calculation with all the electrons."}, "notes": ["Sites are numbered by element in the order of the structure's list, and are given only where an element's atoms differ by 0.05 e or more.", "A Bader charge is not an oxidation state: in a salt it's usually smaller, and in an alloy it also counts how the atoms share the space.", "Our own script averages the atoms' charges, and gives any maximum of the density on a bond between two like atoms of a non-metal or metalloid to those atoms.", "The remaining notes are on the crystal's structure and ground state.", "The gap in r²SCAN+rVV10 is typically 20 to 30% too narrow, by our tests."], "structure": {"cell": {"a": 5.861, "b": 6.268, "c": 8.837, "alpha": 76.08, "beta": 83.92, "gamma": 73.67}, "sites": [["K", "2i", 0.0418, 0.1757, 0.1704], ["H", "2i", 0.2283, 0.1608, 0.5775], ["S", "2i", 0.0492, 0.3152, 0.7881], ["S", "2i", 0.3088, 0.602, 0.2516], ["S", "2i", 0.3254, 0.9875, 0.5007], ["S", "2i", 0.4865, 0.3879, 0.115]], "relaxed_in": "r²SCAN+rVV10", "starting_structure": "a calculated one from the Alexandria database"}, "values": {"mean_charges_e": {"K": 0.83, "H": 0.12, "S": -0.24}, "charges_of_unlike_sites_e": {"S1": -0.58, "S2": -0.04, "S3": -0.16, "S4": -0.17}, "mean_basin_volumes_Å3": {"K": 21.2, "H": 5.8, "S": 30.0}}, "ground_state": {"method": "r²SCAN+rVV10", "program": "our DFT code", "energy_above_hull_meV_per_atom": 82, "magnetic_order": "none"}, "notes_on_the_results": {"notes": ["The basins leave out 3% of the cell, where the density is under 0.001 electrons per bohr³."]}, "run_times": {"this_property": ["Our DFT code, r²SCAN+rVV10 single point with Bader charges (12 atoms, 140 k-points): 7 s on 16 vCPUs (AMD EPYC)."]}}